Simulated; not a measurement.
{"formula": "YInI6", "space_group": "C2", "property": "spin–orbit splittings at the band edges", "method": {"name": "r²SCAN with spin–orbit coupling", "program": "dft", "known_error": "In our tests on 11 semiconductors with no atom heavier than tellurium, r²SCAN's split-off energies were typically 5% under the measured ones (in Carrier and Wei, arXiv:cond-mat/0403409), while its gaps are usually too narrow, and its spin splittings have had only one test against measurement (Sakano et al., arXiv:1205.3005)."}, "notes": ["The bands, and so the gap, were made self-consistent with spin–orbit coupling, with no atom moved.", "Coordinates of k are in the reciprocal axes of the conventional cell.", "The remaining notes are on the crystal's structure and ground state.", "The gap of a halide in r²SCAN+rVV10 is typically 25 to 35% too narrow, by our tests.", "With spin–orbit coupling a gap in r²SCAN+rVV10 is usually too narrow, so it needn't be nearer the real one than the gap without."], "structure": {"cell": {"a": 7.382, "b": 12.791, "c": 7.348, "beta": 109.2}, "sites": [["Y", "2a", 0, 0, 0], ["In", "2a", 0, 0.3328, 0], ["I", "4c", 0.2382, 0.1707, 0.2518], ["I", "4c", 0.2412, 0.3344, 0.7539], ["I", "4c", 0.2454, 0.4927, 0.2491]], "relaxed_in": "r²SCAN+rVV10", "starting_structure": "a calculated one from the Open Quantum Materials Database"}, "values": {"r²SCAN_gap_without_the_coupling_eV": 1.87, "r²SCAN_gap_with_the_coupling_eV": 1.63, "valence_top_at": "Γ", "conduction_bottom_at": "near k = (0.65, 0.02, −0.54)", "valence_spin_splitting_meV": 0, "valence_spin_splitting_coefficient_α_eV_Å": 0.14, "conduction_spin_splitting_meV": 58}, "ground_state": {"method": "r²SCAN+rVV10", "program": "dft", "energy_above_hull_meV_per_atom": 14, "magnetic_order": "none"}, "notes_on_the_results": {"notes": ["Without the coupling, neither edge is a threefold level that lies clear of the other bands, so no split-off energy is given.", "Spins at the valence edge: the band's two branches lie within 1 meV of each other. Near Γ they part by 2αk, with a linear coefficient α of 0.14 eV Å roughly along [1 0 1], 0.08 roughly along [2 0 −3], and next to nothing at right angles to both. The spins keep mostly to one axis, roughly along [3 0 −1]. Their component along it makes up 95% of their squared length, with each direction of k weighted by its splitting squared. But the spin–orbit field that splits the branches keeps less to one axis than the spins do, since they follow it more fully along some axes than along others. The field's share, which is the largest α² over the sum of α² along α's three principal axes, is 78%, and counts as the overall share. Rashba's pattern makes up 23% of the spins' squared length, with the same weights.", "Spins at the conduction edge: the band's two branches lie 58 meV apart, with their spins roughly along [1 0 3]. The edge is a valley away from the k-points at which time reversal makes them meet, so it has no linear coefficient. Of such points the band comes nearest to the edge at the zone-boundary point k = (0.5, 0.5, −0.5), 115 meV higher, near which its branches part by 2αk, with α of 0.21 eV Å roughly along [3 3 −1], 0.16 roughly along [3 −1 0], and next to nothing at right angles to both."]}, "run_times": {"this_property": ["r²SCAN single point, 2 runs (8 atoms): 16 s (3×3×3 k-mesh) and 32 s (5×5×5 k-mesh) on 4 vCPUs (Intel Xeon).", "r²SCAN single point with band energies, 3 runs (8 atoms, 3×3×3 k-mesh): from 29 s (bands at 30 k-points) to 57 s (bands at 80 k-points) on 4 vCPUs (Intel Xeon), summing to 2.0 min.", "r²SCAN+SOC single point with band energies (8 atoms, 3×3×3 k-mesh, with a search for the band edges over many further k-points): 96 s on 16 vCPUs (Intel Xeon).", "Together these used 37 vCPU-minutes."]}}